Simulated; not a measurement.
{"material": "amorphous Al₃₄Ba₃₀La₂₈Si₈ oxide", "nominal_atomic_percent": {"Al": 14.23, "Ba": 12.55, "La": 11.72, "O": 58.16, "Si": 3.35}, "how_its_cells_were_made": "The learned potential PET-MAD-S 1.6 cooled 6 melts of about 100 atoms (starting temperature 3900 to 4300 K) at 85 to 95 K/ps, with its pressure corrected to DFT's, to 45% of their starting temperature, and then to 300 K in a few ps. VASP, in r²SCAN+rVV10 without spin, then relaxed each glass's atoms and volume at 0 K. Springs kept the hot anions from pairing. So fast a quench leaves more disorder than a real glass has, and the composition may really crystallise or unmix.", "cell": "Number 5 of 6. One cell's values scatter about the glass's.", "atoms_in_the_cell": {"Al": 14, "Ba": 13, "La": 12, "O": 60, "Si": 4}, "structure": {"method": "A learned potential's quench, last relaxed in r²SCAN+rVV10 by our DFT code.", "cubic_cell_side_angstrom": 11.929, "positions_angstrom": {"Al": [[6.24, 2.63, 3.8], [6.8, 8.99, 7.84], [4.77, 7.61, 11.43], [9.67, 7.03, 2.21], [10.78, 1.1, 1.56], [1.75, 2.95, 7.53], [10.88, 5.71, 11.15], [6.01, 4.92, 11.34], [5.98, 6.12, 6.92], [11.9, 6.54, 4.79], [11.24, 0.04, 10.37], [4.44, 10.28, 9.39], [8.72, 0.14, 11.74], [4.08, 1.32, 8.76]], "Ba": [[9.22, 1.23, 4.3], [8.43, 3.51, 9.11], [0.27, 4.57, 1.87], [1.53, 1.27, 4.51], [2.23, 0.15, 0.09], [8.85, 5.01, 5.2], [2.71, 9.4, 3.38], [11.2, 9.83, 2.27], [10.04, 8.99, 6.56], [8.36, 7.93, 10.88], [1.36, 8.46, 11.13], [6.85, 10.07, 1.62], [8.17, 11.69, 8.66]], "La": [[5.91, 1.22, 11.19], [5.07, 3.11, 6.61], [3.16, 7.83, 7.15], [8.59, 3.95, 1.08], [3.0, 4.94, 10.18], [2.84, 5.2, 4.71], [6.17, 6.44, 2.69], [4.73, 11.21, 5.93], [1.3, 10.91, 7.6], [4.01, 3.33, 1.44], [0.09, 6.44, 8.23], [0.34, 3.02, 10.5]], "O": [[9.3, 0.06, 1.46], [0.51, 8.78, 7.66], [10.51, 6.89, 9.94], [5.88, 7.54, 7.92], [6.07, 7.78, 0.64], [6.92, 4.66, 7.14], [1.58, 7.16, 5.36], [4.72, 11.8, 0.91], [2.33, 6.75, 8.97], [7.22, 11.26, 11.27], [10.31, 4.05, 10.92], [0.78, 11.19, 9.92], [5.92, 10.4, 8.42], [6.07, 4.68, 1.19], [7.12, 9.43, 6.1], [1.42, 10.07, 1.15], [4.71, 8.76, 5.4], [2.61, 3.31, 6.06], [3.32, 6.85, 0.27], [3.85, 7.16, 2.92], [9.77, 11.16, 10.65], [9.86, 2.28, 6.76], [4.04, 0.02, 9.94], [4.88, 11.23, 3.5], [4.31, 5.62, 6.63], [6.16, 1.58, 5.24], [2.9, 2.65, 8.9], [10.8, 1.3, 9.1], [3.76, 0.93, 7.1], [0.61, 1.59, 7.15], [0.79, 4.14, 8.38], [10.8, 6.51, 6.21], [2.76, 5.04, 2.2], [7.69, 5.01, 10.95], [1.33, 7.27, 1.93], [5.0, 3.89, 4.02], [8.45, 5.88, 2.74], [6.64, 6.83, 5.39], [3.23, 1.26, 2.57], [2.39, 10.96, 5.43], [2.13, 3.1, 0.05], [10.81, 7.31, 3.57], [0.49, 4.92, 4.32], [3.36, 9.95, 8.04], [5.79, 1.86, 8.8], [8.4, 9.11, 8.49], [10.68, 11.67, 6.93], [0.69, 5.45, 11.03], [5.1, 6.15, 10.49], [9.17, 8.53, 1.45], [4.94, 3.51, 11.12], [10.28, 6.03, 0.84], [4.23, 9.06, 10.62], [10.35, 2.73, 1.97], [7.87, 3.16, 3.53], [6.71, 8.61, 3.59], [8.21, 1.81, 11.32], [11.53, 0.44, 3.01], [11.53, 1.0, 11.86], [5.8, 1.65, 2.36]], "Si": [[4.64, 0.46, 2.42], [2.78, 6.64, 1.8], [10.93, 1.29, 7.43], [6.28, 8.43, 5.11]]}}, "density": {"method": "The volume that VASP's r²SCAN+rVV10 gave after the learned potential's quench.", "known_error": "It was 4% from the measured density (root mean square) in 45 oxide glasses and dense films.", "g_per_cm3": 4.8}, "thermal_conductivity": {"method": "Calculated by the harmonic theory of Allen and Feldman, in r²SCAN+rVV10 without spin, by our plane-wave PAW DFT code. That relaxed the cell's atoms again at its volume, to 0.003 eV/Å, and found its force constants by perturbation theory, at 500 eV and Γ. They were interpolated to 4×4×4 wavevectors, with the long-ranged forces of the Born charges. A mode's diffusivity sums its couplings to the others by the heat flux, and we gave that sum's delta function a Gaussian's standard deviation of 0.94 meV, which is four spacings of the lower half of the modes. The modes have Bose–Einstein statistics, and the structure is frozen at every temperature. Anharmonicity, the long free paths of sound waves, any electrons' heat and a film's interfaces are left out.", "known_error": "It usually reads low, and it failed its check on films. For about 55 bulk oxide glasses at room temperature, it gave a median 0.8 of the measured value, and 0.65 to 1.1 for eight in ten. About a quarter of those were measured as diffusivities, which we multiplied by our own heat capacities. For 19 oxide and nitride films the median was 0.8 too, but that range was 0.5 to 1.6, and it predicted the changes between one laboratory's films no better than assuming none. In–Zn and In–Ga–Zn oxides read 0.45 to 0.75, and no oxide of Hf or Zr could be checked. Other temperatures are nearly unchecked, and the cold values can be much lower still, as Si₃N₄'s was at 100 K.", "at_300_k_w_per_m_k": 0.544, "along_x_y_and_z_at_300_k_w_per_m_k": [0.534, 0.55, 0.549], "by_temperature_w_per_m_k": {"100 K": 0.317, "150 K": 0.41, "200 K": 0.472, "250 K": 0.515, "300 K": 0.544, "400 K": 0.58, "500 K": 0.6, "600 K": 0.612}}, "dielectric_response": {"method": "Perturbation theory in r²SCAN+rVV10 by our DFT code, on a shifted 2×2×2 mesh, with the ions' part from the harmonic modes at Γ. One soft mode can dominate that part in a cell.", "known_error": "These weren't themselves checked against measurements. In 356 oxide cells both constants were a median 2% above those of a method in VASP, whose static constant erred by about 25% against measured oxides. That one was 1.6 to 1.8 times too high for five of nine films with much La or Zr, and only 0.4 to 0.6 of the four highest measured constants, those of Nb₂O₅, SrTa₂O₆, LaLuO₃ and a bismuth borate.", "electronic_dielectric_constant": 3.3, "static_dielectric_constant": 17.7, "mean_born_charges_e": {"Al": 2.49, "Ba": 2.66, "La": 3.87, "O": -2.13, "Si": 2.95}}, "run_times": ["r²SCAN+rVV10 relaxation, perturbation theory with a field and Allen–Feldman sums in our DFT code (103 atoms): 706 s on 16 vCPUs (AMD EPYC)."]}